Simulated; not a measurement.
{"material": "amorphous SiO₂/largely crystalline HfO₂ with an oxide layer of 50% Al and 50% Ho, at 10.9×10¹⁴ cations/cm²", "family": "thinner and thicker dipole layers between amorphous silica and largely crystalline hafnia", "design": {"dopant": "Al", "codopant": "Ho", "share": 50, "cations": 12}, "added_cations_1e14_per_cm2": {"Al": 5.44, "Ho": 5.44}, "method": "Learned potentials made this structure. NEP89 quenched the two films, and PET-MAD relaxed them, and then, with every mass set to 25 u, melted the middle of the stack at 5000 K, held it at 3200 K for 4.5 ps, cooled it to 1400 K in 9 ps and then to 100 K, and relaxed it. r²SCAN in our DFT code at 500 eV (PAW, Γ point, dipole correction) then relaxed it for up to 12 steps, towards 0.12 eV/Å. Atoms tagged 0 stayed where the potentials put them, and those tagged 2 moved as one body. The undoped stacks' and crystalline oxides' values were calculated beforehand in our DFT code, with the same PAW files. A threshold shift is the vacuum step of a blank, which is the same stack with a layer of HfO₂, less this stack's. The learned potential is poor for open 4f shells, so it melted Y in place of Ho, and only the DFT relaxation tells the two apart. There Ho is trivalent, with its 4f electrons held in the core, so their levels are left out of the gap. The blank's layer has as many cations as this one. What HSE06 adds to the blank is taken from a blank with eight. No cell was tested for whether bonds still join the silica to the hafnia.", "check_against_measurements": "At this dose the method failed its check. With La, Al and Y, mean shifts from the blank were 0.37 V off, where predicting no shift gives 0.29, though the three came out in the measured order. From the stack with no layer, which wasn't the check's zero, they were 0.20 V off. The measured values were interpolated or scaled from other doses, and the other elements and quantities are unchecked at this one. Measured with Al alone, in other stacks: +40 mV for each 10¹⁴/cm² (Suarez-Segovia et al., IEEE Electron Device Letters), and +0.12 V for 0.56 nm of its oxide (Zheng et al., IEEE Transactions on Electron Devices, 2022). No measured shift was compared for Ho.", "limits": "There is no silicon channel, gate metal or fixed charge, and the layer was put at the interface by hand. The potentials have no explicit long-range electrostatics. PET-MAD's energies favour large dipoles more than r²SCAN's do, so it probably exaggerates differences between layers. The slab's free faces can set its gap. The melt's height is fixed by an assumed volume for each oxide, which the added thickness mostly repeats.", "note": "This is one small glass. Its step scatters from glass to glass by 0.6 to 1.2 V, depending on the layer, so only the mean of many is a prediction. A state's shares are as our DFT code divides it among the atoms, and another division would give other shares.", "caution": "Some of these results are doubtful; see the notes after them.", "zero_of_the_shifts": "The blank only adds HfO₂ to HfO₂, which should shift nothing, yet its vacuum step lies 0.41 ± 0.05 V from that of the stack with no layer, for an unknown cause. So the zero of these shifts is unsure by about that much, and those from the blank were mostly more negative than the measured ones. This layer's mean shift is negative from the blank and positive from the stack with no layer, so the calculation doesn't show which way it moves a threshold.", "threshold_shift_of_all_cells_V": {"mean": -0.282, "standard_error": 0.087, "cells": 128, "mean_from_the_stack_with_no_layer": 0.128}, "r2SCAN": {"vacuum_step_hafnia_less_silica_eV": -2.294, "slab_gap_eV": 3.732, "highest_filled_state_shares": {"O": 0.95, "Si": 0.03, "Hf": 0.0, "Ho": 0.02, "Al": 0.0}, "lowest_empty_state_shares": {"O": 0.39, "Si": 0.0, "Hf": 0.61, "Ho": 0.0, "Al": 0.0}, "threshold_shift_V": 1.009, "largest_force_left_eV_per_angstrom": 0.071, "dopants": {"Al": {"effective_coordination_number": 3.96, "oxygen_bond_angstrom": 1.769, "share_of_its_oxygens_on_Si": 0.57, "share_of_its_oxygens_on_Hf": 0.33}, "Ho": {"effective_coordination_number": 5.35, "oxygen_bond_angstrom": 2.254, "share_of_its_oxygens_on_Si": 0.52, "share_of_its_oxygens_on_Hf": 0.45}}, "Si_O_Si_bridges": 38, "oxygens_on_one_Si": 21, "O_O_bonds": 0}, "structure_from_the_learned_potentials": {"cell_angstrom": [10.5, 10.5, 30.0], "elements": "O O Si Si Si Si O Si O O O Si O O O O O O O O Si Si Si Si O O O O O O O Si O O O O O O Si O Si O O O Si Si Si Si O O Si Si Si O O O Si O O O O O O Si Si Si O O O O O O Hf O O O Hf O Hf O O Hf Hf O Hf O O O O Hf O Hf Hf O O O O O O O O O O O O O O O O Hf O O Hf Hf O Hf O O O O Hf Hf Hf O Hf Hf Hf Hf O O O O O O Hf O O O O Hf Hf O O Hf Ho Al Ho O Al O O Ho Ho Al O O Ho Al O O O O O O O O O O Al O O Al Ho O", "tags": "010000111110011101010010010000100010011011011011111011111011000100110000112111222221222122211122112221212111111212222112121212211211222112112121111111111111111111111111111111", "positions_angstrom": [[1.488, 1.186, 6.963], [3.785, 1.457, 10.002], [5.208, 3.607, 6.307], [2.001, 6.512, 8.528], [0.108, 1.765, 7.658], [2.524, 10.424, 6.737], [9.507, 4.157, 13.644], [8.33, 1.086, 11.638], [3.924, 3.312, 12.218], [4.836, 7.884, 16.036], [9.925, 0.628, 11.731], [10.142, 4.735, 7.958], [2.964, 9.984, 8.256], [6.928, 7.932, 10.442], [5.288, 0.385, 14.577], [9.136, 8.748, 14.601], [0.076, 7.246, 5.164], [6.77, 7.886, 13.701], [6.92, 10.474, 6.176], [4.343, 8.724, 13.19], [5.449, 0.636, 6.51], [6.545, 5.991, 6.449], [1.855, 3.719, 15.934], [3.738, 6.014, 6.172], [5.057, 3.62, 7.924], [6.67, 3.759, 9.826], [7.717, 6.801, 5.693], [5.443, 2.107, 5.83], [2.614, 6.814, 5.34], [1.752, 9.341, 5.806], [2.152, 7.018, 10.069], [5.653, 4.68, 8.987], [9.348, 0.839, 7.148], [1.266, 7.563, 7.532], [5.128, 9.472, 9.862], [9.539, 5.99, 7.137], [3.376, 6.123, 7.757], [3.895, 0.71, 12.364], [9.517, 5.294, 12.523], [9.103, 8.836, 6.279], [4.102, 10.297, 13.659], [0.279, 1.516, 9.266], [10.342, 3.314, 7.177], [1.515, 10.102, 11.003], [8.163, 3.94, 10.34], [9.23, 7.217, 6.093], [3.348, 1.98, 11.526], [9.318, 9.799, 15.959], [4.804, 5.536, 10.036], [9.133, 4.353, 9.133], [0.77, 0.974, 10.729], [4.172, 0.146, 9.135], [1.658, 6.531, 11.619], [8.304, 5.064, 11.471], [0.424, 5.464, 11.678], [1.249, 7.757, 12.536], [8.186, 7.462, 14.28], [7.96, 9.428, 8.373], [1.708, 2.131, 11.434], [7.497, 0.1, 10.655], [6.523, 4.466, 5.881], [3.907, 4.44, 5.744], [3.986, 0.092, 5.99], [6.969, 9.36, 9.754], [1.427, 7.761, 5.915], [8.323, 10.082, 6.946], [2.906, 4.246, 14.787], [3.063, 5.957, 12.169], [5.176, 6.732, 5.982], [1.083, 5.178, 8.568], [6.45, 5.825, 8.1], [5.37, 0.556, 8.129], [7.482, 1.589, 20.662], [4.101, 0.324, 19.226], [7.572, 4.243, 23.014], [4.143, 5.662, 19.095], [7.945, 1.607, 17.38], [9.52, 5.646, 21.116], [7.573, 8.024, 24.393], [0.577, 6.777, 22.811], [4.072, 4.248, 23.023], [5.823, 5.359, 23.297], [4.071, 8.026, 24.399], [9.222, 8.094, 20.445], [5.823, 0.115, 23.306], [0.572, 4.248, 23.023], [9.322, 1.478, 24.786], [5.69, 5.573, 21.142], [2.321, 1.482, 24.793], [4.072, 2.778, 24.417], [5.823, 1.48, 24.783], [0.583, 7.057, 20.671], [7.557, 6.824, 20.633], [5.924, 2.865, 21.08], [2.323, 9.175, 24.83], [2.322, 3.927, 24.836], [9.104, 2.795, 20.536], [2.392, 8.259, 20.905], [9.319, 3.923, 24.835], [0.575, 9.502, 23.013], [4.065, 1.529, 22.83], [7.171, 7.593, 18.648], [2.321, 6.732, 24.776], [3.85, 3.159, 19.665], [7.571, 1.525, 22.828], [2.464, 9.852, 17.161], [7.716, 1.074, 13.097], [6.142, 5.14, 17.416], [6.72, 2.454, 18.791], [5.755, 4.244, 19.465], [7.617, 5.034, 19.654], [4.06, 6.778, 22.813], [9.57, 9.547, 18.937], [0.574, 8.025, 24.398], [5.824, 9.171, 24.825], [2.322, 0.121, 23.311], [7.572, 9.498, 23.007], [3.906, 8.296, 18.766], [0.631, 0.295, 19.309], [4.071, 9.502, 23.013], [2.387, 9.714, 19.421], [0.572, 2.778, 24.418], [4.28, 1.578, 20.773], [9.324, 6.728, 24.765], [0.347, 1.62, 20.776], [9.322, 5.358, 23.297], [2.322, 5.365, 23.302], [4.083, 6.998, 20.667], [5.879, 0.28, 21.142], [5.826, 3.924, 24.836], [0.926, 3.239, 19.738], [2.339, 0.664, 21.128], [5.821, 6.731, 24.764], [0.574, 1.53, 22.83], [7.572, 2.776, 24.414], [2.338, 5.632, 21.094], [9.273, 0.342, 21.171], [9.321, 9.168, 24.823], [0.705, 5.718, 19.048], [9.54, 4.368, 19.25], [9.324, 0.115, 23.306], [5.826, 8.046, 20.849], [7.571, 6.771, 22.809], [2.427, 4.498, 19.28], [5.853, 9.405, 19.22], [3.436, 8.361, 17.006], [0.392, 6.802, 17.1], [9.451, 8.542, 17.092], [7.441, 6.371, 17.394], [7.71, 0.125, 19.041], [7.767, 10.477, 15.843], [8.858, 4.24, 15.65], [4.9, 7.392, 10.993], [1.785, 0.406, 15.867], [2.633, 10.303, 14.408], [9.148, 6.697, 13.247], [4.238, 5.559, 16.317], [6.924, 0.995, 14.616], [2.703, 4.16, 17.298], [7.342, 2.459, 15.633], [0.235, 10.328, 15.241], [2.486, 6.947, 16.662], [0.797, 8.287, 18.937], [0.535, 4.669, 16.007], [1.679, 2.133, 15.96], [9.588, 0.398, 17.318], [4.797, 5.876, 14.14], [9.046, 5.657, 17.647], [3.681, 4.726, 13.237], [9.196, 3.095, 17.658], [7.903, 6.486, 15.602], [5.18, 7.624, 14.31], [0.718, 9.636, 13.053], [8.542, 2.516, 10.958]]}, "structure_after_r2SCAN": {"cell_angstrom": [10.5, 10.5, 30.0], "elements": "O O Si Si Si Si O Si O O O Si O O O O O O O O Si Si Si Si O O O O O O O Si O O O O O O Si O Si O O O Si Si Si Si O O Si Si Si O O O Si O O O O O O Si Si Si O O O O O O Hf O O O Hf O Hf O O Hf Hf O Hf O O O O Hf O Hf Hf O O O O O O O O O O O O O O O O Hf O O Hf Hf O Hf O O O O Hf Hf Hf O Hf Hf Hf Hf O O O O O O Hf O O O O Hf Hf O O Hf Ho Al Ho O Al O O Ho Ho Al O O Ho Al O O O O O O O O O O Al O O Al Ho O", "tags": "010000111110011101010010010000100010011011011011111011111011000100110000112111222221222122211122112221212111111212222112121212211211222112112121111111111111111111111111111111", "positions_angstrom": [[1.488, 1.186, 6.963], [3.791, 1.48, 9.94], [5.208, 3.607, 6.307], [2.001, 6.512, 8.528], [0.108, 1.765, 7.658], [2.524, 10.424, 6.737], [9.98, 3.541, 13.492], [8.443, 0.942, 11.497], [4.075, 3.264, 12.065], [5.173, 7.703, 15.779], [10.043, 0.5, 11.596], [10.142, 4.735, 7.958], [2.964, 9.984, 8.256], [6.835, 7.785, 10.277], [5.533, 0.202, 14.454], [9.446, 8.44, 14.432], [0.076, 7.246, 5.164], [7.169, 7.6, 13.422], [6.92, 10.474, 6.176], [4.7, 8.591, 12.978], [5.449, 0.636, 6.51], [6.545, 5.991, 6.449], [2.18, 3.53, 15.718], [3.738, 6.014, 6.172], [5.057, 3.62, 7.924], [6.677, 3.828, 9.895], [7.717, 6.801, 5.693], [5.443, 2.107, 5.83], [2.614, 6.814, 5.34], [1.752, 9.341, 5.806], [2.209, 6.98, 10.072], [5.653, 4.68, 8.987], [9.348, 0.839, 7.148], [1.266, 7.563, 7.532], [5.122, 9.465, 9.848], [9.539, 5.99, 7.137], [3.376, 6.123, 7.757], [4.126, 0.648, 12.26], [9.85, 4.804, 12.531], [9.103, 8.836, 6.279], [4.373, 10.142, 13.484], [0.379, 1.538, 9.255], [10.342, 3.314, 7.177], [1.684, 10.039, 10.862], [8.206, 3.816, 10.309], [9.23, 7.217, 6.093], [3.458, 1.914, 11.488], [9.618, 9.558, 15.751], [4.732, 5.485, 10.005], [9.124, 4.383, 9.131], [0.899, 0.914, 10.661], [4.172, 0.146, 9.135], [1.741, 6.406, 11.593], [8.529, 4.721, 11.603], [0.655, 5.195, 11.622], [1.156, 7.591, 12.463], [8.473, 7.145, 14.206], [7.96, 9.428, 8.373], [1.808, 2.0, 11.511], [7.538, -0.136, 10.715], [6.523, 4.466, 5.881], [3.907, 4.44, 5.744], [3.986, 0.092, 5.99], [6.953, 9.256, 9.708], [1.427, 7.761, 5.915], [8.323, 10.082, 6.946], [3.221, 4.12, 14.602], [3.178, 5.982, 12.18], [5.176, 6.732, 5.982], [1.083, 5.178, 8.568], [6.45, 5.825, 8.1], [5.37, 0.556, 8.129], [7.863, 1.364, 20.397], [4.498, 0.108, 18.955], [7.973, 4.02, 22.739], [4.499, 5.469, 18.843], [8.3, 1.418, 17.143], [9.917, 5.41, 20.848], [7.974, 7.801, 24.118], [0.978, 6.554, 22.537], [4.473, 4.026, 22.749], [6.224, 5.137, 23.022], [4.472, 7.804, 24.124], [9.594, 7.858, 20.19], [6.224, -0.107, 23.031], [0.974, 4.025, 22.748], [9.723, 1.255, 24.511], [6.076, 5.357, 20.875], [2.722, 1.26, 24.518], [4.473, 2.556, 24.142], [6.224, 1.257, 24.509], [0.965, 6.838, 20.399], [7.925, 6.603, 20.375], [6.314, 2.635, 20.844], [2.724, 8.952, 24.555], [2.723, 3.705, 24.562], [9.487, 2.552, 20.224], [2.774, 8.051, 20.648], [9.72, 3.7, 24.56], [0.976, 9.279, 22.739], [4.466, 1.307, 22.555], [7.476, 7.345, 18.455], [2.722, 6.51, 24.502], [4.219, 2.96, 19.442], [7.972, 1.302, 22.553], [2.794, 9.642, 16.918], [7.886, 1.063, 12.964], [6.441, 4.843, 17.242], [7.073, 2.214, 18.563], [6.111, 4.021, 19.216], [7.994, 4.815, 19.388], [4.461, 6.555, 22.538], [9.956, 9.361, 18.719], [0.975, 7.802, 24.123], [6.226, 8.948, 24.55], [2.724, -0.102, 23.036], [7.974, 9.275, 22.732], [4.283, 8.094, 18.507], [1.032, 0.117, 19.025], [4.472, 9.28, 22.739], [2.768, 9.51, 19.158], [0.973, 2.555, 24.143], [4.674, 1.357, 20.498], [9.725, 6.505, 24.49], [0.744, 1.415, 20.499], [9.723, 5.136, 23.022], [2.723, 5.142, 23.027], [4.459, 6.797, 20.401], [6.266, 0.047, 20.874], [6.226, 3.702, 24.561], [1.304, 3.042, 19.483], [2.734, 0.443, 20.861], [6.222, 6.508, 24.489], [0.975, 1.307, 22.556], [7.973, 2.553, 24.139], [2.714, 5.421, 20.84], [9.688, 0.109, 20.891], [9.722, 8.946, 24.548], [1.085, 5.52, 18.768], [9.925, 4.158, 18.966], [9.725, -0.108, 23.032], [6.19, 7.845, 20.623], [7.972, 6.549, 22.535], [2.803, 4.301, 19.021], [6.23, 9.181, 18.981], [3.785, 8.16, 16.751], [0.742, 6.606, 16.849], [9.786, 8.328, 16.896], [7.734, 6.078, 17.263], [8.074, -0.105, 18.808], [8.09, 10.273, 15.608], [9.189, 4.068, 15.391], [4.81, 7.385, 10.84], [2.072, 0.203, 15.647], [2.887, 10.054, 14.19], [9.48, 6.004, 13.608], [4.577, 5.372, 16.082], [7.166, 0.837, 14.476], [3.069, 3.947, 17.06], [7.619, 2.288, 15.466], [0.508, 10.132, 15.024], [2.842, 6.732, 16.46], [1.168, 8.088, 18.694], [0.856, 4.476, 15.816], [2.02, 1.936, 15.715], [9.92, 0.183, 17.094], [5.118, 5.72, 13.922], [9.402, 5.466, 17.399], [3.925, 4.673, 13.062], [9.546, 2.911, 17.366], [7.96, 6.32, 15.529], [5.569, 7.445, 14.066], [0.913, 9.544, 12.873], [8.541, 2.283, 10.636]]}, "notes_on_the_results": {"known_limit": "Where our DFT code holds a lanthanide's 4f shell in the core, it uses pslibrary's PAW files with an added f projector. That projector was set by agreement with VASP, so a repeat in VASP isn't wholly independent. "}, "run_times": ["melt and quench of 2 cells with the learned potential PET-MAD, 64 runs (174 atoms): 2,247 to 5,195 s each on 4 vCPUs (AMD EPYC, Intel Xeon).", "r²SCAN relaxation in our DFT code, 128 runs (174 atoms): 154 to 872 s each on 16 vCPUs (AMD EPYC, Intel Xeon).", "HSE06 single point in our DFT code, 4 runs (174 atoms): 819 to 1,365 s each on 16 vCPUs (AMD EPYC, Intel Xeon)."]}